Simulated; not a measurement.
{"formula": "Ta2PtSe7", "space_group": "C2/m", "property": "Seebeck coefficient against doping and temperature", "of": {"carriers": "holes"}, "method": {"name": "Boltzmann equation at a constant relaxation time, on HSE06's bands with spin–orbit coupling, as our own script fitted them to its levels and r²SCAN's", "program": "The DFT code and BoltzTraP2 26.3.1", "known_error": "In our tests on five undoped semimetals at 300 K, it had the wrong sign in two, and missed the measured coefficients by 8 to 79 μV/K, while it gave another, Fe₂VAl, a false gap of about 1 eV. In later tests with the DFT code on ScAs and WSi₂, whose bands overlap by over 1 eV, it had the right signs, and missed their small coefficients by up to 7 μV/K. Our only test on a doped crystal whose bands overlap by over 0.1 eV in r²SCAN was Cu₃SbSe₄, which is really a semiconductor, and there it missed measured coefficients by up to 370 μV/K."}, "notes": ["BoltzTraP2 interpolated the bands from 423 k-points that symmetry leaves distinct, and misses further points near the edges by about 3 meV.", "Each mass is that of one parabolic band with as many holes and the same conductivity or Seebeck coefficient. Those are of the holes alone, and count the undoped crystal's own among them.", "The values without an axis are for grains of all orientations side by side. In so low a symmetry the axes are the conductivity's principal ones, which are found anew at each doping and temperature.", "While one sign of carrier conducts, the coefficient depends on how the relaxation time changes with energy, and not on its length. The second set of values has scattering in proportion to the density of states, which in doped crystals missed measurements by more, nearly always falling short, and sometimes had the wrong sign. Among undoped semimetals it had the measured sign in CoSi, NbP, NbAs, TaAs and ScAs, but on r²SCAN's bands not in Fe₂VAl.", "Doping only moves the Fermi level in the static crystal's bands, which is crude at 10²¹ per cm³. Phonon drag and polarons are left out, and whether the crystal can be so doped or so heated isn't calculated."], "caution": "Some of these results are doubtful; see the notes after them.", "values": {"net_doping_per_cm3": [1e+18, 1e+19, 1e+20, 1e+21], "seebeck_coefficient_microvolt_per_K": {"300 K": [-8, -8, -9, 19], "600 K": [-13, -13, -10, 39], "900 K": [-18, -17, -11, 53]}, "seebeck_coefficient_with_scattering_by_density_of_states_microvolt_per_K": {"300 K": [-6, -5, -3, -6], "600 K": [-6, -5, 4, -7], "900 K": [-15, -14, -6, -5]}, "seebeck_coefficient_by_axis_microvolt_per_K": {"best conducting": {"300 K": [-18, -18, -19, 19], "600 K": [-35, -34, -29, 42], "900 K": [-46, -45, -35, 56]}, "second": {"300 K": [13, 12, 9, 15], "600 K": [34, 34, 28, 26], "900 K": [51, 51, 45, 36]}, "third": {"300 K": [9, 9, 6, 39], "600 K": [24, 24, 19, 71], "900 K": [41, 41, 39, 96]}}, "conductivity_over_relaxation_time_1e18_per_ohm_m_s": {"300 K": [14, 14, 14, 19], "600 K": [14, 14, 14, 20], "900 K": [15, 15, 15, 20]}, "conductivity_over_relaxation_time_by_axis_1e18_per_ohm_m_s": {"best conducting": {"300 K": [28, 28, 26, 39], "600 K": [29, 29, 27, 39], "900 K": [32, 32, 31, 39]}, "second": {"300 K": [12, 12, 13, 16], "600 K": [12, 12, 12, 17], "900 K": [11, 11, 12, 17]}, "third": {"300 K": [2.3, 2.3, 2.3, 2.7], "600 K": [2.2, 2.2, 2.3, 3.4], "900 K": [2.1, 2.1, 2.2, 3.9]}}, "undoped_seebeck_coefficient_microvolt_per_K": {"300 K": -8, "600 K": -13, "900 K": -18}, "undoped_seebeck_coefficient_with_scattering_by_density_of_states_microvolt_per_K": {"300 K": -6, "600 K": -6, "900 K": -15}, "undoped_seebeck_coefficient_by_axis_microvolt_per_K": {"best conducting": {"300 K": -18, "600 K": -35, "900 K": -46}, "second": {"300 K": 13, "600 K": 34, "900 K": 51}, "third": {"300 K": 9, "600 K": 24, "900 K": 41}}, "undoped_conductivity_over_relaxation_time_1e18_per_ohm_m_s": {"300 K": 14, "600 K": 14, "900 K": 15}, "undoped_conductivity_over_relaxation_time_by_axis_1e18_per_ohm_m_s": {"best conducting": {"300 K": 28, "600 K": 29, "900 K": 32}, "second": {"300 K": 12, "600 K": 12, "900 K": 11}, "third": {"300 K": 2.3, "600 K": 2.2, "900 K": 2.1}}, "undoped_carriers_of_each_sign_per_cm3": {"300 K": 2.1e+20, "600 K": 2.2e+20, "900 K": 2.5e+20}, "fermi_level_below_the_valence_band_top_eV": {"300 K": [0.12, 0.12, 0.14, 0.45], "600 K": [0.12, 0.12, 0.15, 0.43], "900 K": [0.12, 0.12, 0.15, 0.42]}, "conductivity_mass_in_electron_masses": {"300 K": [0.83, 0.84, 0.88, 1.5], "600 K": [0.91, 0.91, 0.95, 1.4], "900 K": [1.0, 1.0, 1.0, 1.5]}, "seebeck_mass_in_electron_masses": {"300 K": [0.54, 0.54, 0.49, 0.62], "600 K": [0.55, 0.55, 0.53, 0.69], "900 K": [0.55, 0.55, 0.54, 0.72]}, "highest_power_factor_over_relaxation_time_1e10_W_per_m_K2_s": {"300 K": 0.66, "600 K": 3.0, "900 K": 5.6}, "doping_at_that_power_factor_per_cm3": {"300 K": 1e+21, "600 K": 1e+21, "900 K": 1e+21}, "seebeck_coefficient_at_that_power_factor_microvolt_per_K": {"300 K": 19, "600 K": 39, "900 K": 53}, "overlap_of_these_bands_eV": 0.23}, "structure": {"cell": {"a": 14.217, "b": 3.547, "c": 18.822, "beta": 109.31}, "sites": [["Pt", "4i", 0.1899, 0, 0.2093], ["Ta", "4i", 0.2688, 0, 0.908], ["Ta", "4i", 0.3478, 0, 0.6016], ["Se", "4i", 0.0272, 0, 0.4187], ["Se", "4i", 0.0694, 0, 0.2934], ["Se", "4i", 0.1421, 0, 0.9891], ["Se", "4i", 0.2336, 0, 0.6955], ["Se", "4i", 0.2982, 0, 0.4475], ["Se", "4i", 0.3499, 0, 0.1706], ["Se", "4i", 0.4218, 0, 0.8717]], "relaxed_in": "r²SCAN+rVV10", "starting_structure": "a calculated one from the Materials Project"}, "ground_state": {"method": "r²SCAN+rVV10", "program": "dft", "energy_above_hull_meV_per_atom": 4, "magnetic_order": "none"}, "notes_on_the_results": {"notes": ["The bands are r²SCAN's, corrected by a fit to HSE06's own levels at 48 k-points. Near the edges the fit misses a point that is left out of it by about 12 meV, on average.", "The bands have an overlap of 0.23 eV, against an overlap of 0.29 eV in r²SCAN with spin–orbit coupling. A narrow gap or an overlap can change much with the method, and these results with it. HSE06 was made self-consistent on a thin k-mesh, which can widen a narrow gap by about 0.05 eV.", "Within 0.3 eV of their top, the valence bands have maxima at Γ (one valley). Near the conduction band's bottom the fit misses one of HSE06's own levels by 33 meV.", "If the real crystal has a gap, even HSE06 may leave it too narrow or closed, since the structure was relaxed without one, which can move the bonds that set it.", "The undoped crystal's own electrons and holes change the coefficient by 10 μV/K or more up to 10²⁰ per cm³ at 300 K, up to 10²⁰ at 600 K and up to 10²⁰ at 900 K, and the second set's often at heavier doping and lower temperature too. Those values, of which some even have their sign reversed, hang on the overlap, and on giving electrons and holes the same relaxation time.", "The undoped values hang on the overlap, and the coefficient above all on the assumption that electrons and holes have the same relaxation time.", "The highest power factor is sought among the dopings of 10¹⁷ to 10²¹ per cm³ that give the coefficient the carriers' own sign, and leave the Fermi level within 0.5 eV of the overlap. At 300, 600 and 900 K it is still rising at one of those limits. At 300, 600 and 900 K its coefficient is under 100 μV/K in size, so the carriers' own conduction of heat would leave a poor thermoelectric."]}, "run_times": {"this_property": ["r²SCAN single point (20 atoms, 40 k-points): 21 s on 4 vCPUs (Intel Xeon).", "r²SCAN single point (20 atoms, 216 k-points): 14 s on 16 vCPUs (AMD EPYC).", "r²SCAN single point with band energies, 3 runs (20 atoms, 144 k-points): from 17 s (bands at 24 k-points) to 34 s (bands at 15 k-points) on 16 vCPUs, summing to 80 s.", "r²SCAN+SOC single point with band energies, 17 runs (20 atoms, 144 k-points): from 54 s (bands at 4 k-points) to 3.4 min (bands at 27 k-points) on 16 vCPUs, summing to 29 min.", "Gaussian-process model of a hybrid's correction to the bands, 4 runs: 2 s each on 4 vCPUs (Intel Xeon), summing to 8 s.", "HSE06+SOC single point with band energies, 7 runs (20 atoms, 12 k-points, bands at 6 k-points, light settings): 2.2 to 7.8 min each on 32 vCPUs, summing to 38 min.", "BoltzTraP2, band interpolation and Boltzmann transport (20 atoms, 12 bands, 423 irreducible k-points): 17 s on 4 vCPUs (Intel Xeon).", "BoltzTraP2, band interpolation and search for valleys (20 atoms, 12 bands, 423 irreducible k-points): 12 s on 4 vCPUs (Intel Xeon).", "Together these used 28 vCPU-hours."]}}